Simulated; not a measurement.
{"series": "A free film of tetragonal (P4₂/nmc) HfO2 with (110) faces, 4 layers of cations thick, bare", "what_changes": "the strain", "about": "These values are gathered from the members' own records, and the series may have further members that aren't given here. A pair of members is compared in the methods that have both. The methods disagree on it if two put it in opposite orders, each by more than any stated margin, and it's otherwise too close to tell if one is within that margin. Signs are counted likewise. A percentage is null where the mean size is within the margin. Agreement between methods doesn't show that they're right.", "quantities": [{"quantity": "the mean surface energy of its two faces, in J/m²", "methods_and_checks": ["Single points, in VASP unless another code is named, on r²SCAN+rVV10 structures that the learned potential PET-MAD searched, at 0 K with static nuclei. One-shot HSE06 is HSE06's energy and levels on r²SCAN+rVV10's orbitals, without self-consistency. r²SCAN+rVV10's bare surface energies, as means over Wulff shapes, against 17 measured on oxides, nearly all by calorimetry on powders: 28% off on average (our mark is 25%), and 7 are too large in size; the changes between them are 79% off (mark 50%), and 37 of 49 go the right way. This missed our marks. The measurements disagree too: monoclinic ZrO2 has 3.45 J/m² by its heat of solution (Radha et al., 2009), and 1.93 by that of adsorbing water (Drazin and Castro, 2015). r²SCAN+rVV10's shifts of the outer atoms, against 18 from diffraction on TiO2, Al2O3, MgO and ZnO: 64% off on average (our mark is 40%), and 12 are too large in size; 16 of 18 have the right sign. This missed our marks. A search with twice the effort, from another seed, found a lower form, by over 0.02 J/m², in 0 of 40 bare films that keep their phase. The largest gain was 0.00 J/m², or 0% of their mean surface energy. The records give the forms so found, but a film with no such start may have missed as much."], "members": [{"member": "at its crystal's own lattice", "note": "It keeps its phase only while its symmetry is held.", "r²SCAN+rVV10": 2.519, "r²SCAN": 2.238, "PBEsol": 2.147, "LDA": 2.469, "one-shot HSE06": 2.101, "HSE06": 2.096}, {"member": "with its lattice free", "note": "It keeps its phase only while its symmetry is held. It isn't the lowest form, as even at the crystal's own lattice a film that we count as having left this phase lies 0.75 J/m² lower in r²SCAN+rVV10.", "r²SCAN+rVV10": 2.43, "r²SCAN": 2.176, "PBEsol": 2.061, "LDA": 2.306, "one-shot HSE06": 2.025, "HSE06": 2.02}], "agreement": {"margin": 0.02, "all methods": {"on_each_member's_sign": {"agree": 2, "disagree": 0}, "on_each_pair's_order": {"agree": 1, "disagree": 0}}, "r²SCAN against r²SCAN+rVV10": {"on_each_member's_sign": {"agree": 2, "disagree": 0}, "on_each_pair's_order": {"agree": 1, "disagree": 0}, "mean_difference": -0.268, "mean_absolute_difference_as_percent_of_the_mean_size": 10.8, "mean_absolute_difference_in_changes_between_members_as_percent_of_their_mean_size": 30.3}, "PBEsol against r²SCAN+rVV10": {"on_each_member's_sign": {"agree": 2, "disagree": 0}, "on_each_pair's_order": {"agree": 1, "disagree": 0}, "mean_difference": -0.371, "mean_absolute_difference_as_percent_of_the_mean_size": 15.0, "mean_absolute_difference_in_changes_between_members_as_percent_of_their_mean_size": 3.4}, "LDA against r²SCAN+rVV10": {"on_each_member's_sign": {"agree": 2, "disagree": 0}, "on_each_pair's_order": {"agree": 1, "disagree": 0}, "mean_difference": -0.087, "mean_absolute_difference_as_percent_of_the_mean_size": 3.5, "mean_absolute_difference_in_changes_between_members_as_percent_of_their_mean_size": 83.1}, "one-shot HSE06 against r²SCAN+rVV10": {"on_each_member's_sign": {"agree": 2, "disagree": 0}, "on_each_pair's_order": {"agree": 1, "disagree": 0}, "mean_difference": -0.412, "mean_absolute_difference_as_percent_of_the_mean_size": 16.6, "mean_absolute_difference_in_changes_between_members_as_percent_of_their_mean_size": 14.6}, "HSE06 against r²SCAN+rVV10": {"on_each_member's_sign": {"agree": 2, "disagree": 0}, "on_each_pair's_order": {"agree": 1, "disagree": 0}, "mean_difference": -0.417, "mean_absolute_difference_as_percent_of_the_mean_size": 16.8, "mean_absolute_difference_in_changes_between_members_as_percent_of_their_mean_size": 14.6}}}, {"quantity": "the film's energy over the compound's usual crystal, in meV per cation", "methods_and_checks": ["Single points, in VASP unless another code is named, on r²SCAN+rVV10 structures that the learned potential PET-MAD searched, at 0 K with static nuclei. One-shot HSE06 is HSE06's energy and levels on r²SCAN+rVV10's orbitals, without self-consistency. r²SCAN+rVV10's bare surface energies, as means over Wulff shapes, against 17 measured on oxides, nearly all by calorimetry on powders: 28% off on average (our mark is 25%), and 7 are too large in size; the changes between them are 79% off (mark 50%), and 37 of 49 go the right way. This missed our marks. The measurements disagree too: monoclinic ZrO2 has 3.45 J/m² by its heat of solution (Radha et al., 2009), and 1.93 by that of adsorbing water (Drazin and Castro, 2015). r²SCAN+rVV10's shifts of the outer atoms, against 18 from diffraction on TiO2, Al2O3, MgO and ZnO: 64% off on average (our mark is 40%), and 12 are too large in size; 16 of 18 have the right sign. This missed our marks. A search with twice the effort, from another seed, found a lower form, by over 0.02 J/m², in 0 of 40 bare films that keep their phase. The largest gain was 0.00 J/m², or 0% of their mean surface energy. The records give the forms so found, but a film with no such start may have missed as much."], "members": [{"member": "at its crystal's own lattice", "note": "It keeps its phase only while its symmetry is held.", "r²SCAN+rVV10": 1149.8, "r²SCAN": 1055.7, "PBEsol": 1006.1, "LDA": 1116.3, "one-shot HSE06": 1007.8, "HSE06": 1005.2}, {"member": "with its lattice free", "note": "It keeps its phase only while its symmetry is held. It isn't the lowest form, as even at the crystal's own lattice a film that we count as having left this phase lies 0.75 J/m² lower in r²SCAN+rVV10.", "r²SCAN+rVV10": 1113.8, "r²SCAN": 1030.3, "PBEsol": 971.2, "LDA": 1050.2, "one-shot HSE06": 977.2, "HSE06": 974.2}], "agreement": {"margin": 4.0, "all methods": {"on_each_member's_sign": {"agree": 2, "disagree": 0}, "on_each_pair's_order": {"agree": 1, "disagree": 0}}, "r²SCAN against r²SCAN+rVV10": {"on_each_member's_sign": {"agree": 2, "disagree": 0}, "on_each_pair's_order": {"agree": 1, "disagree": 0}, "mean_difference": -88.8, "mean_absolute_difference_as_percent_of_the_mean_size": 7.8, "mean_absolute_difference_in_changes_between_members_as_percent_of_their_mean_size": 29.4}, "PBEsol against r²SCAN+rVV10": {"on_each_member's_sign": {"agree": 2, "disagree": 0}, "on_each_pair's_order": {"agree": 1, "disagree": 0}, "mean_difference": -143.0, "mean_absolute_difference_as_percent_of_the_mean_size": 12.6, "mean_absolute_difference_in_changes_between_members_as_percent_of_their_mean_size": 3.1}, "LDA against r²SCAN+rVV10": {"on_each_member's_sign": {"agree": 2, "disagree": 0}, "on_each_pair's_order": {"agree": 1, "disagree": 0}, "mean_difference": -48.5, "mean_absolute_difference_as_percent_of_the_mean_size": 4.3, "mean_absolute_difference_in_changes_between_members_as_percent_of_their_mean_size": 83.6}, "one-shot HSE06 against r²SCAN+rVV10": {"on_each_member's_sign": {"agree": 2, "disagree": 0}, "on_each_pair's_order": {"agree": 1, "disagree": 0}, "mean_difference": -139.0, "mean_absolute_difference_as_percent_of_the_mean_size": 12.3, "mean_absolute_difference_in_changes_between_members_as_percent_of_their_mean_size": 15.0}, "HSE06 against r²SCAN+rVV10": {"on_each_member's_sign": {"agree": 2, "disagree": 0}, "on_each_pair's_order": {"agree": 1, "disagree": 0}, "mean_difference": -142.0, "mean_absolute_difference_as_percent_of_the_mean_size": 12.6, "mean_absolute_difference_in_changes_between_members_as_percent_of_their_mean_size": 13.9}}}, {"quantity": "the film's gap, in eV", "methods_and_checks": ["Single points, in VASP unless another code is named, on r²SCAN+rVV10 structures that the learned potential PET-MAD searched, at 0 K with static nuclei. One-shot HSE06 is HSE06's energy and levels on r²SCAN+rVV10's orbitals, without self-consistency. The crystals' ionisation energies in HSE06, one-shot or self-consistent, against 9 from photoemission on oxides and GaN: 7% off on average (our mark is 10%), and 3 are too large in size; the changes between them are 71% off (mark 50%), and 24 of 27 go the right way. This missed our marks. A search with twice the effort, from another seed, found a lower form, by over 0.02 J/m², in 0 of 40 bare films that keep their phase. The largest gain was 0.00 J/m², or 0% of their mean surface energy. The records give the forms so found, but a film with no such start may have missed as much. One-shot gaps are wider than self-consistent ones by 10% in TiO2, 32% in CeO2, and within 5% of them in our other compounds that had both."], "members": [{"member": "at its crystal's own lattice", "note": "It keeps its phase only while its symmetry is held.", "r²SCAN+rVV10": 3.74, "one-shot HSE06": 4.92, "HSE06": 4.79}, {"member": "with its lattice free", "note": "It keeps its phase only while its symmetry is held. It isn't the lowest form, as even at the crystal's own lattice a film that we count as having left this phase lies 0.75 J/m² lower in r²SCAN+rVV10.", "r²SCAN+rVV10": 3.69, "one-shot HSE06": 4.86, "HSE06": 4.75}], "agreement": {"margin": 0.05, "all methods": {"on_each_member's_sign": {"agree": 2, "disagree": 0}, "on_each_pair's_order": {"agree": 0, "disagree": 0, "too_close_to_tell": 1}}, "one-shot HSE06 against r²SCAN+rVV10": {"on_each_member's_sign": {"agree": 2, "disagree": 0}, "on_each_pair's_order": {"agree": 0, "disagree": 0, "too_close_to_tell": 1}, "mean_difference": 1.18, "mean_absolute_difference_as_percent_of_the_mean_size": 31.6, "mean_absolute_difference_in_changes_between_members_as_percent_of_their_mean_size": 20.0}, "HSE06 against r²SCAN+rVV10": {"on_each_member's_sign": {"agree": 2, "disagree": 0}, "on_each_pair's_order": {"agree": 0, "disagree": 0, "too_close_to_tell": 1}, "mean_difference": 1.05, "mean_absolute_difference_as_percent_of_the_mean_size": 28.4, "mean_absolute_difference_in_changes_between_members_as_percent_of_their_mean_size": 20.0}}}, {"quantity": "the crystal's ionisation energy through the film's faces, as their mean, in eV", "methods_and_checks": ["Single points, in VASP unless another code is named, on r²SCAN+rVV10 structures that the learned potential PET-MAD searched, at 0 K with static nuclei. One-shot HSE06 is HSE06's energy and levels on r²SCAN+rVV10's orbitals, without self-consistency. The crystals' ionisation energies in HSE06, one-shot or self-consistent, against 9 from photoemission on oxides and GaN: 7% off on average (our mark is 10%), and 3 are too large in size; the changes between them are 71% off (mark 50%), and 24 of 27 go the right way. This missed our marks. A search with twice the effort, from another seed, found a lower form, by over 0.02 J/m², in 0 of 40 bare films that keep their phase. The largest gain was 0.00 J/m², or 0% of their mean surface energy. The records give the forms so found, but a film with no such start may have missed as much. One-shot gaps are wider than self-consistent ones by 10% in TiO2, 32% in CeO2, and within 5% of them in our other compounds that had both."], "members": [{"member": "at its crystal's own lattice", "note": "It keeps its phase only while its symmetry is held.", "r²SCAN+rVV10": 8.35, "one-shot HSE06": 9.06, "HSE06": 9.09}, {"member": "with its lattice free", "note": "It keeps its phase only while its symmetry is held. It isn't the lowest form, as even at the crystal's own lattice a film that we count as having left this phase lies 0.75 J/m² lower in r²SCAN+rVV10.", "r²SCAN+rVV10": 8.44, "one-shot HSE06": 9.15, "HSE06": 9.19}], "agreement": {"margin": 0.05, "all methods": {"on_each_member's_sign": {"agree": 2, "disagree": 0}, "on_each_pair's_order": {"agree": 1, "disagree": 0}}, "one-shot HSE06 against r²SCAN+rVV10": {"on_each_member's_sign": {"agree": 2, "disagree": 0}, "on_each_pair's_order": {"agree": 1, "disagree": 0}, "mean_difference": 0.71, "mean_absolute_difference_as_percent_of_the_mean_size": 8.5, "mean_absolute_difference_in_changes_between_members_as_percent_of_their_mean_size": 0.0}, "HSE06 against r²SCAN+rVV10": {"on_each_member's_sign": {"agree": 2, "disagree": 0}, "on_each_pair's_order": {"agree": 1, "disagree": 0}, "mean_difference": 0.745, "mean_absolute_difference_as_percent_of_the_mean_size": 8.9, "mean_absolute_difference_in_changes_between_members_as_percent_of_their_mean_size": 11.1}}}]}